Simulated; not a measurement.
{"formula": "Tl3MoF7", "space_group": "Cm", "property": "magnetic ordering temperature, exchange couplings and magnons", "method": {"name": "r²SCAN+U (U = 2.7 eV on Mo) fit to collinear orders' energies, with a classical Monte Carlo", "program": "The DFT code and UppASD 6.0.2", "known_error": "On oxides and fluorides with a U it was mostly too low, and came within a quarter of the measured ordering temperature for 7 of 9 in our first test but only 1 of 11 in a second, where it gave 0.1 to 2 times the measured one, and it was far too high for a ferromagnetic iodide."}, "notes": ["These values belong to the calculated collinear order, which may well not be the real one, and another order would have others.", "The couplings are from the energies of collinear orders, with the relaxed crystal held. 10 runs were made, in cells of up to 22 atoms. The k-meshes have 24 points.", "They are fitted to E = −Σ J e·e over pairs of unit vectors, so a positive J favours parallel spins. There are 5 couplings, out to 8.3 Å, which take in those of longer bonds. They have as many terms as there are energies, so nothing tests the fit.", "The model leaves out anisotropy, which can hold a collinear order against a small gain.", "The Curie–Weiss temperature is much rougher than an ordering temperature, and can have the wrong sign where couplings compete.", "A coupling's neighbours are the number of such pairs that an atom of its first site has, on average.", "With the same couplings, quantum spins S would have mean-field and Curie–Weiss temperatures (S + 1)/S times as large as these classical ones.", "With a U the couplings and magnons may still be too strong. Classical spins order too low, which can hide that in the temperature.", "The values leave out spin–orbit coupling.", "The remaining notes are on the crystal's structure and ground state.", "The gap in r²SCAN+U may be too narrow, but a U on Mo or W can also open a gap in a crystal that is really a metal.", "r²SCAN+U can choose the wrong magnetic order, or give one to a crystal that really has none."], "caution": "Some of these results are doubtful; see the notes after them.", "values": {"curie_temperature_K": null, "mean_field_temperature_K": null, "curie_weiss_temperature_K": 0.31, "model_keeps_the_order": false, "magnon_bandwidth_meV": null, "mean_spins_with_what_they_induce_μB": {"Mo": 2.0}, "chief_couplings": [{"pair": "Mo–Mo", "distance_Å": 6.11, "neighbours": 4, "J_meV": 0.02}, {"pair": "Mo–Mo", "distance_Å": 6.88, "neighbours": 4, "J_meV": -0.02}, {"pair": "Mo–Mo", "distance_Å": 6.92, "neighbours": 2, "J_meV": 0.02}, {"pair": "Mo–Mo", "distance_Å": 7.21, "neighbours": 2, "J_meV": 0.03}, {"pair": "Mo–Mo", "distance_Å": 8.34, "neighbours": 2, "J_meV": 0.01}]}, "structure": {"cell": {"a": 8.943, "b": 8.338, "c": 6.918, "beta": 127.79}, "sites": [["Tl", "2a", 0, 0, 0], ["Tl", "4b", 0.0115, 0.2661, 0.5783], ["Mo", "2a", 0.5547, 0, 0.1303], ["F", "2a", 0.3827, 0, 0.2315], ["F", "2a", 0.7245, 0, 1.0301], ["F", "2a", 0.8006, 0, 0.4823], ["F", "4b", 0.1171, 0.2706, 0.2609], ["F", "4b", 0.3815, 0.1448, 0.8443]], "relaxed_in": "r²SCAN+U (U = 2.7 eV on Mo)", "starting_structure": "a calculated one from the Alexandria database"}, "ground_state": {"method": "r²SCAN+U", "program": "dft", "energy_above_hull_meV_per_atom": 13, "magnetic_order": "ferromagnetic", "kind_of_order_is_decided_in_this_method": false}, "notes_on_the_results": {"notes": ["All of one atom's couplings add up to: Mo +0.08 meV.", "Cooled in UppASD, the model ends in another collinear order, 0.02 meV per spin below this order. That gain is 37.2% of the cooled state's energy. In that state the Mo–Mo pairs at 6.11 Å that are parallel in this order have a mean cosine of −1.00, and the Mo–Mo pairs at 6.88 Å that are parallel in this order have a mean cosine of −1.00.", "In a classical Monte Carlo (UppASD) the cooled state orders at 0.30 K, against 0.49 K in mean field. Since that state isn't the collinear order that was calculated, neither of its temperatures is given as a value.", "The remaining notes are on the crystal's structure and ground state.", "The magnetic order is undecided, since the lowest states are too close to rank with confidence.", "The gap depends on the order: in r²SCAN+U and on the same k-points, another state, with opposed spins and no net moment, has a gap that is 0.22 eV wider."]}, "run_times": {"this_property": ["r²SCAN+U single point, 6 runs (22 atoms, 24 k-points, spin-polarised): 23 to 47 s each on 4 vCPUs (Intel Xeon), summing to 3.9 min.", "r²SCAN+U single point, 4 runs (22 atoms, 24 k-points, spin-polarised): 13 to 19 s each on 16 vCPUs, summing to 64 s.", "UppASD, classical Heisenberg Monte Carlo temperature scan with the model's ground state (1 spin and 7 couplings per cell, supercells of some thousands of spins): 36 s on 16 vCPUs (Intel Xeon).", "Together these used 42 vCPU-minutes."]}}